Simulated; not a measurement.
{"formula": "Ni3P", "space_group": "I-4", "property": "the elastic constants, and the bulk, shear and Young's moduli", "method": {"name": "small strains, starting from the crystal as relaxed in RPBE", "program": "our DFT code", "run_in": "RPBE", "as_run": ["Our DFT code strained the relaxed crystal, in RPBE."], "in_general": "The cell is strained slightly along each independent direction, its atoms are relaxed, and the elastic constants are read from the stresses, in the ground state's own method and magnetic order. The moduli are Hill's means for a dense polycrystal at 0 K. They say how a perfect crystal gives at first, and nothing of when it yields or breaks. Our DFT code, VASP or ABINIT gives the forces and stresses, and our own scripts fit the constants to them. Outside our DFT code they also relax the atoms, and they correct VASP's stress for its cutoff."}, "notes": ["Our DFT code strained the relaxed crystal, in RPBE."], "structure": {"cell": {"a": 9.026, "c": 4.42}, "sites": [["Ni", "8g", 0.0326, 0.1346, 0.226], ["Ni", "8g", 0.0775, 0.6123, 0.0074], ["Ni", "8g", 0.1679, 0.7206, 0.4969], ["P", "8g", 0.0486, 0.2145, 0.7307]], "relaxed_in": "RPBE", "starting_structure": "a measured one from the Crystallography Open Database"}, "values": {"bulk_modulus_in_GPa": 186, "shear_modulus_in_GPa": 54, "Young's_modulus_in_GPa": 147}, "notes_on_the_results": {"notes": ["Elastic constants in GPa (atoms relaxed under strains of about 2%, x along a and y in the plane of a and b): C₁₁ = 241, C₁₂ = 165, C₁₃ = 153, C₃₃ = 252, C₄₄ = 58.0, C₆₆ = 69.2, C₁₆ = −2.0.", "A polycrystal, by Hill's mean: bulk modulus 186 GPa, shear modulus 53.5 GPa, Young's modulus 147 GPa, Poisson's ratio 0.37."]}, "run_times": {"this_calculation": ["Our DFT code, RPBE relaxation in a fixed cell for the elastic constants, 4 runs (16 atoms, 13×13×13 k-mesh, 5 steps): 14 to 50 min each on 16 vCPUs (Intel Xeon), summing to 1.9 h."]}}